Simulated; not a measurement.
{"formula": "Tl3Nd2NpS6", "space_group": "C2/m", "property": "refractive index and optical absorption", "method": {"name": "r²SCAN+rVV10 by independent particles, moved to HSE06's gap, without excitons, local fields, phonons or spin–orbit coupling", "program": "Our DFT code (and our DFT code for the ground state's spin–orbit coupling)", "known_error": "We have no test on magnets or with 4f electrons held in the core, and in our tests on 54 other crystals with direct gaps over 1.2 eV, it missed the refractive index measured below the gap by 3% on average."}, "notes": ["Spin–orbit coupling, which is left out, splits a partly filled f shell, and may change the gap and this spectrum markedly.", "The onsets share the error of HSE06's gap. We have no test on such magnets, and in our tests on four magnetic dioxides of actinides HSE06 missed the measured gap by 0.3 eV on average.", "The remaining notes are on the crystal's structure and ground state.", "Nd is calculated as trivalent, with its 4f electrons held in the core, so their moment and levels are left out. Its PAW file is pslibrary's, regenerated with an added f projector that was set by agreement with VASP.", "A partly filled 5f shell has several states in r²SCAN, and a calculation can end in one that is up to 0.1 eV per atom above the lowest, with another gap and another ranking of the magnetic orders.", "The ground state's moments on neptunium are the spins alone, without the orbital moments that spin–orbit coupling brings. The real moments on neptunium, and their order, may be quite different, or they may vanish.", "r²SCAN puts the filled 5f levels of neptunium too high and the empty ones too low, so the real gap may be much wider than r²SCAN's.", "With spin–orbit coupling a gap in r²SCAN+rVV10 is usually too narrow, so it needn't be nearer the real one than the gap without.", "r²SCAN+rVV10 can choose the wrong magnetic order, or give one to a crystal that really has none."], "structure": {"cell": {"a": 7.163, "b": 12.407, "c": 7.787, "beta": 107.86}, "sites": [["Tl", "2a", 0, 0, 0], ["Tl", "4g", 0, 0.3328, 0], ["Nd", "4h", 0, 0.1666, 0.5], ["Np", "2d", 0, 0.5, 0.5], ["S", "4i", 0.2388, 0, 0.7065], ["S", "8j", 0.2335, 0.335, 0.7055]], "relaxed_in": "r²SCAN+rVV10", "starting_structure": "a calculated one from the Alexandria database"}, "values": {"refractive_index_at_long_wavelengths": 2.59, "electronic_permittivity": 6.7, "refractive_index_at_589_nm": 2.86, "refractive_index_at_589_nm_by_polarisation": {"perpendicular to the ab plane": 2.7, "along a": 2.93, "along b": 2.94}, "birefringence_at_long_wavelengths": 0.075, "birefringence_at_589_nm": 0.243, "abbe_number": null, "onset_of_direct_absorption_at_1_per_μm_eV": 2.35, "onset_above_band_gap_eV": 0.03, "onset_of_direct_absorption_at_10_per_μm_eV": 2.49, "direct_absorption_at_589_nm_per_μm": 0, "efficiency_of_an_ideal_solar_cell_0.5_μm_thick_by_direct_absorption_percent": 15.2}, "ground_state": {"method": "r²SCAN+rVV10", "program": "Our DFT code, and our DFT code for spin–orbit coupling", "energy_above_hull_meV_per_atom": 0, "magnetic_order_without_4f_moments": "antiferromagnetic"}, "notes_on_the_results": {"notes": ["Every transition is moved up by 0.91 eV, which makes the least direct gap 2.33 eV, as in HSE06. That is also its band gap, to within 0.02 eV.", "The transition across r²SCAN+rVV10's least direct gap is weak: its Kane energy 2|p|²/m is 0.28 eV, as a mean over polarisations. The first transition at that point whose mean Kane energy is 1 eV or more lies 1.53 eV higher.", "Some polarisation reaches 1 per μm at 2.33 eV, and at 2.64 eV all of them do, a spread of 0.31 eV. The first polarisation lies along b and the last perpendicular to the ab plane, 90° apart.", "Up to 9 eV, the mean ε₂, smoothed by 0.1 eV, has peaks of 2.9 at 2.6 eV and 13 at 5.5 eV.", "The mean index rises by 0.3062 from 656 to 486 nm, for an Abbe number of 6.1, which doesn't count, since the crystal absorbs at or near those wavelengths.", "The mean indices, the absorption, its onsets and the efficiency are from n and k averaged over the three principal polarisations, whose permittivities are the eigenvalues of the complex tensor. The electronic permittivity is the mean of those eigenvalues in the static limit, and so needn't be the mean index squared.", "Sunlight (AM1.5G) offers 8.6 mA/cm² above the band gap of 2.32 eV, of which a film 500 nm thick on a mirror, with no reflection at its front, absorbs 8.2. With only the radiative loss of a perfect absorber with that gap, a film's efficiency would be 15.2%.", "In a magnet one shift for all transitions is crude, and those within an ion's own shell, which colour many such crystals, are missing. With Tl and Np, spin–orbit coupling could lower the edge by anything from almost nothing to about 1.2 eV, and no value from this spectrum is corrected for that. If p, d or f levels of Tl and Np form a band edge, spin–orbit coupling mixes them, which can brighten a weak or forbidden transition, though not one that parity forbids, and can shrink the spread between polarisations. The 4f electrons of Nd are held in the core, so every transition from or to them is missing, and the real crystal can absorb light below these onsets. r²SCAN+rVV10 misplaces the f levels of Np, so the transitions from or to them are unreliable.", "The remaining notes are on the crystal's structure and ground state.", "The earlier builds can't add it with PAW files that hold 4f electrons in the core. The runs started from the ground state's moments, but not from its filling of the f orbitals, and may have ended in another. The two runs' gaps are 1.27 eV with the coupling and 1.46 eV without it, and the gap that is given adds that change to the ground state's own. The run with the coupling was started afresh, and also from the state without it. The starts ended within 0.1 meV per atom of each other, and the first is given. The spins' common axis was held where it started, and another may be lower in energy."]}, "run_times": {"this_property": ["Our DFT code, HSE06 single point with band energies, 2 runs (24 atoms, 12 k-points, bands at 5 k-points, spin-polarised): 5.4 to 7.5 min each on 32 vCPUs (AMD EPYC).", "Our DFT code, PBEsol+U single point, with its SCF unconverged (24 atoms, 4 k-points, spin-polarised): 40 s on 4 vCPUs (AMD EPYC).", "Our DFT code, PBEsol+U single point, 2 runs (24 atoms, 4 k-points, spin-polarised): 14 to 96 s each on 4 vCPUs (AMD EPYC).", "Our DFT code, PBEsol+U search for the lowest filling of the orbitals (24 atoms, 4 k-points, spin-polarised, light settings): 23 s on 4 vCPUs (AMD EPYC).", "Our DFT code, r²SCAN+rVV10 single point with independent-particle optics, 2 runs (24 atoms, 75 k-points, spin-polarised): 2.6 min (1 k-point for the optics, 81 empty bands) and 43 min (161 empty bands, k·p interpolation between the k-points) on 16 vCPUs (Intel Xeon).", "Together these used 19 vCPU-hours."]}}